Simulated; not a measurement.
{"formula": "K2AuBr2Cl2", "space_group": "Fmmm", "property": "magnetic ground state among collinear orders", "method": {"name": "r²SCAN+rVV10", "program": "dft", "known_error": "On insulators without a U in our tests, it told rightly whether a magnet has a net moment or is an antiferromagnet in 124 of 135, missed measured ordered moments by 0.4 μB on average, and gave an order to 9 of 22 that really have none. Its competing phases and elements may have used any of our builds. Put on one zero, their energies agreed within 0.13 meV per atom in nine of ten, but about one magnetic run in fifty ended in another state."}, "notes": ["The moments are spins alone, and a site's is that within a sphere whose radius is about 0.4 of its atom's shortest bond.", "The values with spin–orbit coupling rest on a further run, with no atom moved and the spins started along c. All the others leave it out.", "Without a U, the gap in r²SCAN+rVV10 of a compound with moments on an open d shell can be several times too narrow."], "caution": "Some of these results are doubtful; see the notes after them.", "structure": {"cell": {"a": 8.15, "b": 9.592, "c": 10.882}, "sites": [["K", "8f", 0.25, 0.25, 0.25], ["Au", "4a", 0, 0, 0], ["Br", "8h", 0, 0.2707, 0], ["Cl", "8i", 0, 0, 0.2221]], "relaxed_in": "r²SCAN+rVV10", "starting_structure": "a calculated one from the Alexandria database"}, "values": {"magnetic_order": "antiferromagnetic", "kind_of_order_is_decided_in_this_method": true, "net_moment_μB_per_formula_unit": 0.0, "site_moments_μB": {"Au": [0.36, -0.36], "Br": [0.11, -0.11], "Cl": [0.09, -0.09]}, "with_spin_orbit": {"sizes_of_spin_moments_μB": {"Au": 0.36}}, "without_it_on_the_same_k_points": {"sizes_of_spin_moments_μB": {"Au": 0.36}}, "list_of_orders": [{"order": "the ground state's order (spins opposed in none of the Au–Au pairs at 6.29 Å and all at 6.80 Å)", "energy_meV_per_magnetic_atom": -45}, {"order": "spins opposed in all of the Au–Au pairs at 6.29 Å and none at 6.80 Å", "energy_meV_per_magnetic_atom": -45}, {"order": "spins opposed in half of the Au–Au pairs at 6.29 Å and half at 6.80 Å", "energy_meV_per_magnetic_atom": -32}, {"order": "parallel spins", "energy_meV_per_magnetic_atom": 0}]}, "ground_state": {"method": "r²SCAN+rVV10", "program": "dft", "energy_above_hull_meV_per_atom": 43}, "notes_on_the_results": {"notes": ["By their coarse meshes of k-points, the list's energies can be several meV off.", "Spins are parallel out to 6.29 Å, and opposed in all of the Au–Au pairs at 6.80 Å and in all at 7.25 Å. The spins form alternating (001) layers, 5.4 Å apart. With its spins parallel, the net moment is 0.96 μB per formula unit, which counts the spin outside the spheres too.", "This is the lowest state found from six collinear starts. The list's distances and energies, per Au, are from rougher runs with fewer k-points, on the structure relaxed from parallel spins. With the full k-points, and relaxed only where that promised a gain, this state lies 44 meV per Au below parallel spins. Relaxing this order promised next to no gain, so its structure is the one to which the parallel start relaxed. The list leaves out further states, from +0.1 up. In the list, the state at 0 is a metal.", "By our own fit to the orders' energies, the couplings compete. So a non-collinear order, which this search leaves out, is likely to be lower."]}}